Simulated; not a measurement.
{"formula": "Sr2TcO4", "space_group": "I4/mmm", "property": "lattice thermal conductivity", "of": {"temperature_K": 300}, "method": {"name": "the phonons' Boltzmann equation with three-phonon, four-phonon and isotope scattering but none by spins, and wave-like tunnelling between branches, on forces from r²SCAN", "program": "The DFT code, phono3py 4.13 and FourPhonon 1.3, with our own scripts for the force constants", "known_error": "In our test of r²SCAN near 300 K on 44 crystals that are bonded in three dimensions, it lay typically 13% above single crystals' measured values and 50% above polycrystals', and one in ten was off by a factor of 2. None of those was a metal or a magnet, or held hydrogen."}, "notes": ["The crystal is taken as perfectly ordered, and any mixing of its elements on one kind of site, as in a solid solution, would usually lower the conductivity, and greatly if their masses differ widely.", "The conductivity is a mean over directions, for the perfect lattice as it is at 0 K, whether or not that survives to this temperature.", "The force constants were fitted to the forces in 50 randomly displaced supercells, with Born charges found by perturbation theory with PBEsol+U, on the crystal as relaxed in that, with a U of 3.5 eV on Tc.", "The strongest bonds set the cubic forces' share, which says little of a loosely held atom.", "The carriers' medians are weighted by the heat that each mode carries, and that of the free path needn't be the product of the other two. These medians follow whichever modes still carry the heat, so more scattering can raise them.", "Branches are counted from the lowest at each wavevector.", "The phonons' mesh has 1,690 wavevectors, and a listed mode's share of the heat is that of all its equivalent wavevectors together. The modes nearest Γ also stand for the longer waves that the mesh misses, so their shares, and those of the lowest frequencies, depend on the mesh.", "Tunnelling between branches is in the conductivity, and is left out of the shares of the heat and of the medians.", "An element's sites are numbered in the order in which the structure lists them.", "The heat capacity and the diffusivity too are the vibrations' alone.", "Tc is taken as one isotope, and the defects that radioactive decay leaves in a real crystal, which lower its conductivity, are left out.", "Wavevectors q are in the reciprocal axes of the conventional cell.", "The remaining notes are on the crystal's structure and ground state.", "r²SCAN can choose the wrong magnetic order, or give one to a crystal that really has none."], "caution": "The crystal's structure or ground state is in some doubt; see the notes after the results.", "structure": {"cell": {"a": 3.925, "c": 12.677}, "sites": [["Sr", "4e", 0, 0, 0.3538], ["Tc", "2a", 0, 0, 0], ["O", "4c", 0, 0.5, 0], ["O", "4e", 0, 0, 0.1619]], "relaxed_in": "r²SCAN", "starting_structure": "a calculated one from the Materials Project"}, "values": {"conductivity_W_per_m_K": 5.9, "conductivity_by_axis_W_per_m_K": {"a": 6.2, "b": 6.2, "c": 5.2}, "isotopically_pure_conductivity_W_per_m_K": 5.9, "conductivity_in_100_nm_grains_W_per_m_K": 4.2, "conductivity_by_axis_within_one_100_nm_grain_W_per_m_K": {"a": 4.5, "b": 4.5, "c": 3.6}, "frequency_below_which_heat_is_carried_in_100_nm_grains_cm-1": {"50%": 118, "90%": 507}, "percent_of_heat_by_the_lowest_three_branches_in_100_nm_grains": 47, "lattice_thermal_diffusivity_mm2_per_s": 2.4, "isochoric_heat_capacity_MJ_per_m3_K": 2.44, "heat_carriers": {"median_free_path_nm": 22, "median_speed_km_per_s": 3.3, "median_lifetime_ps": 6.6, "percent_of_heat_capacity_that_carries_half_the_heat": 1.1}, "frequency_below_which_heat_is_carried_cm-1": {"50%": 78, "90%": 405}, "percent_of_heat_by_frequency_cm-1": {"0 to 100": 60, "100 to 200": 19, "200 to 300": 5, "300 to 400": 5, "400 to 500": 2, "500 to 600": 4, "over 600": 4}, "percent_of_heat_by_branch": {"1": 16, "2": 20, "3": 25, "4": 2, "5": 6, "6": 2, "7 to 21": 28}, "modes_that_carry_the_most_heat": [{"branch": 3, "at": "q = (1/13, 0, 1/5)", "equivalent_wavevectors": 8, "frequency_cm-1": 54, "speed_km_per_s": 6.3, "lifetime_ps": 27, "percent_of_heat": 6.3}, {"branch": 3, "at": "q = (1/13, 0, 0)", "equivalent_wavevectors": 4, "frequency_cm-1": 45, "speed_km_per_s": 6.6, "lifetime_ps": 37, "percent_of_heat": 5.9}, {"branch": 2, "at": "q = (1/13, 0, 0)", "equivalent_wavevectors": 4, "frequency_cm-1": 22, "speed_km_per_s": 3.4, "lifetime_ps": 60, "percent_of_heat": 2.6}, {"branch": 3, "at": "q = (0, 0, 1/5)", "equivalent_wavevectors": 2, "frequency_cm-1": 35, "speed_km_per_s": 6.6, "lifetime_ps": 41, "percent_of_heat": 2.4}, {"branch": 1, "at": "q = (1/13, 0, 1/5)", "equivalent_wavevectors": 8, "frequency_cm-1": 28, "speed_km_per_s": 3.2, "lifetime_ps": 36, "percent_of_heat": 2.1}, {"branch": 3, "at": "q = (1/13, 1/13, 1/5)", "equivalent_wavevectors": 8, "frequency_cm-1": 65, "speed_km_per_s": 5.8, "lifetime_ps": 12, "percent_of_heat": 2.0}, {"branch": 2, "at": "q = (1/13, 1/13, 1/5)", "equivalent_wavevectors": 8, "frequency_cm-1": 42, "speed_km_per_s": 3.7, "lifetime_ps": 26, "percent_of_heat": 1.9}, {"branch": 1, "at": "q = (1/13, 0, 0)", "equivalent_wavevectors": 4, "frequency_cm-1": 21, "speed_km_per_s": 3.2, "lifetime_ps": 39, "percent_of_heat": 1.5}], "heat_capacity_weighted_anharmonic_linewidth_percent_of_frequency": 2.7, "cubic_forces_at_classical_thermal_displacements_percent_of_harmonic": 15, "four_phonon_percent_of_heat_carrying_phonons_scattering": 14, "tunnelling_percent_of_conductivity": 6}, "ground_state": {"method": "r²SCAN", "program": "dft", "energy_above_hull_meV_per_atom": 0, "magnetic_order": "antiferromagnetic"}, "notes_on_the_results": {"notes": ["The forces are those of the antiferromagnetic state that was calculated, at 0 K. Its spins then have less symmetry than the crystal, so the fit averages the force constants over their domains, and misses the harmonic forces by 1.4%. Heat that the spins carry is left out, and so is their scattering of phonons. That scattering would lower the lattice's part, above all where the spins are disordered. In our test at 300 K, MnF₂, MnO and MnTe, and NiO and Fe₂O₃ with a U, came out at 0.7 to 1.4 times their measured conductivities, but Cr₂O₃ at 3.4 times.", "The conductivity would be 18% higher without four-phonon scattering, and 2% lower in the relaxation-time approximation.", "Our own correction for the longest sound waves, which phono3py's mesh samples poorly, gives 11% of the conductivity.", "The grains' walls are taken to scatter every phonon. The conductivity in grains includes 0.34 W/(m K) of tunnelling, which was calculated again with the walls' scattering added to the modes' widths. The values by axis within one grain include tunnelling.", "Tunnelling isn't calculated again for the mean values without four-phonon scattering and with one isotope of each element, but is held at 0.34 W/(m K).", "By the fitted force constants, the lowest optical mode at Γ is 108 cm⁻¹, moving the atoms mostly perpendicular to c, with 99% of its kinetic energy on Sr; and the lowest mode of the waves that double the cell, at the zone-boundary point q = (0, 0, 1), is 70 cm⁻¹, moving the atoms mostly perpendicular to c, with 49% of its kinetic energy on Sr, 34% on Tc and 17% on O (12% on O1). A mode can be low because its atoms are heavy, so these shares needn't show which atom is held most loosely.", "A separate calculation of its harmonic spectrum, by frozen waves, found no imaginary mode at its own wavevectors.", "The remaining notes are on the crystal's structure and ground state.", "Without a U, the gap in r²SCAN of a compound with moments on an open d shell can be several times too narrow."]}, "run_times": {"this_property": ["Drawing of randomly displaced supercells: 1 s on 4 vCPUs (AMD EPYC).", "r²SCAN single point, 54 runs (spin-polarised): from 15 s (42 atoms, 12 k-points) to 54 s (70 atoms, 16 k-points) on 16 vCPUs, summing to 25 min.", "PBEsol+U single point, 2 runs (14 atoms, spin-polarised): 10 s (48 k-points) and 18 s (200 k-points) on 4 vCPUs (AMD EPYC).", "PBEsol+U relaxation (14 atoms, 48 k-points, spin-polarised, 5 steps): 12 s on 4 vCPUs (AMD EPYC).", "PBEsol+U single point with band energies (14 atoms, 200 k-points, bands at 60 k-points, spin-polarised): 11 s on 16 vCPUs (AMD EPYC).", "PBEsol+U single point with band energies (14 atoms, 200 k-points, bands at 17 k-points, spin-polarised): 21 s on 4 vCPUs (AMD EPYC).", "PBEsol+U DFPT permittivity and Born charges with their ground state (14 atoms, 96 k-points, 384-point k-mesh for the field's response in a reduced basis, 640-point k-mesh for the sum of the electric susceptibility, spin-polarised): 2.7 min on 16 vCPUs (AMD EPYC).", "phono3py and FourPhonon, phonon Boltzmann transport with three-phonon scattering and randomly sampled four-phonon processes, after a fit of force constants to given forces (7 atoms, 1,690 three-phonon q-points): 3.3 min on 16 vCPUs (Intel Xeon).", "Together these used 8.4 vCPU-hours."]}}